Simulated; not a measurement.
{"formula": "PrAlO3", "space_group": "R-3c", "property": "a first look at the mean thermal expansion and, from orthorhombic up, each axis's", "method": {"name": "quasi-harmonic phonons in a learned potential, starting from the crystal as relaxed in r²SCAN", "program": "the learned potential PET-OMat", "settings": {"potential": "PET-OMat"}, "run_in": "PET-OMat", "by_quantity": ["bulk modulus: PET-OMat, Reuss's bound at 300 K, on a structure that the potential relaxed and DFT didn't", "Grüneisen parameter: PET-OMat, quasi-harmonic to first order, on a structure that the potential relaxed and DFT didn't, at 300 K", "heat capacity: PET-OMat, quasi-harmonic to first order, at constant pressure, on a structure that the potential relaxed and DFT didn't, at 300 K", "linear thermal expansion: PET-OMat, quasi-harmonic to first order, on a structure that the potential relaxed and DFT didn't, at 300 K; a mean over directions", "mean linear thermal expansion: PET-OMat, quasi-harmonic to first order, on a structure that the potential relaxed and DFT didn't; a mean over directions"], "in_general": "The potential, not DFT, relaxes the crystal, whose phonons are calculated with it pulled and pushed. Grüneisen's relation gives the expansion, at the volume of 0 K. A potential's phonons can change erratically with strain. Which axis expands most is often wrong. The potential gives the forces and stresses. Our own scripts relax the crystal and take its compliance and force constants by finite differences, phonopy interpolates those, and the scripts sum over the modes.", "caveats": ["The phonons are on a dense mesh, with the crystal pulled and pushed a little. The axes are those of its cell in R-3c, with a = 5.39 and c = 13.07 Å. The values along them are very unsure: the length of our pulls alone can part two equivalent directions by 10 × 10⁻⁶/K, as it did when hcp Zr was treated as orthorhombic. It leaves out electrons, spins, defects, melting and other changes of phase, and any anharmonicity beyond the modes' shift with strain.", "This first-order formula was chosen here over the full quasi-harmonic one because it matched measured expansions better, and this crystal may have been among those compared.", "Our PAW files hold the 4f electrons of Pr in the core, as those of a trivalent ion, so its 4f moments and levels are left out unless a method treats that shell by name."]}, "values": {"mean_linear_thermal_expansion_at_300_K_by_a_learned_potential_in_10⁻⁶/K": 9.1, "mean_linear_thermal_expansion_from_300_to_1000_K_by_a_learned_potential_in_10⁻⁶/K": 10.8, "mean_Grüneisen_parameter_at_300_K_by_a_learned_potential": 1.72, "thermal_pressure_coefficient_at_300_K_by_a_learned_potential_in_MPa/K": 4.92, "Reuss_bulk_modulus_at_300_K_by_a_learned_potential_in_GPa": "176.9 (and 186.4 at 0 K without vibrations)", "heat_capacity_at_constant_pressure_at_300_K_by_a_learned_potential_in_J/(K·mol_of_atoms)": 19.4, "thermal_expansion_along_a_at_300_K_by_a_learned_potential_in_10⁻⁶/K": 4.9, "thermal_expansion_along_b_at_300_K_by_a_learned_potential_in_10⁻⁶/K": 4.9, "thermal_expansion_along_c_at_300_K_by_a_learned_potential_in_10⁻⁶/K": 17.5}, "structure": {"cell": {"a": 5.353, "c": 12.996}, "sites": [["Pr", "6a", 0, 0, 0.25], ["Al", "6b", 0, 0, 0], ["O", "18e", 0.4586, 0, 0.25]], "relaxed_in": "r²SCAN", "starting_structure": "a calculated one from the Materials Project"}, "notes_on_the_results": {"notes": ["Thermal expansion, quasi-harmonic to first order, in the learned potential PET-OMat, which learned PBE. The potential itself relaxed the crystal, to 10.99 Å³ per atom, and every value here is for that structure, which DFT didn't relax. The phonons are on a dense mesh, with the crystal pulled and pushed a little. The axes are those of its cell in R-3c, with a = 5.39 and c = 13.07 Å. The values along them are very unsure: the length of our pulls alone can part two equivalent directions by 10 × 10⁻⁶/K, as it did when hcp Zr was treated as orthorhombic. It leaves out electrons, spins, defects, melting and other changes of phase, and any anharmonicity beyond the modes' shift with strain.", "At 300 K the mean linear coefficient is 9.1 × 10⁻⁶/K: 4.9 across c and 17.5 along c. The mean coefficient is 4.0 at 100 K, 7.3 at 200 K, 10.1 at 400 K, 10.6 at 500 K, 11.1 at 700 K and 11.4 at 1000 K, and averages 10.8 from 300 to 1000 K. The modes and the stiffness are kept as at 0 K, so a real crystal's coefficient usually rises further when hot.", "At 300 K the coefficient is the mean Grüneisen parameter, 1.72, times the heat capacity, 2.87 J/(K cm³), over three times the bulk modulus, 180.4 GPa by Reuss's bound, all at the volume that zero-point motion gives at 0 K. The first two multiply to the thermal pressure coefficient, by which the pressure rises at fixed volume: 4.92 MPa/K.", "The lowest third of the modes, at 149 cm⁻¹ on average and with 57% of their kinetic energy on Pr, have a Grüneisen parameter of 2.08, and add 4.6 × 10⁻⁶/K to the mean coefficient. For the middle third (365 cm⁻¹, 66% on O) those are 1.28 and 2.3, and for the highest (560 cm⁻¹, 78% on O) 1.72 and 2.2.", "If the cell were held, the thermal pressure would grow by 3.73 across c and 7.30 along c, in MPa/K. The compliances that turn that into strain, at the volume of 0 K, are S₁₁ + S₁₂ = 2.40, S₁₃ = −0.55 and S₃₃ = 2.96 per TPa.", "Zero-point motion changes the static crystal's volume by +0.85%, and warming to 300 K by a further +0.47%. That takes the bulk modulus from the static crystal's 186.4 GPa to 176.9. The heat capacity at 300 K is 19.1 J/(K·mol of atoms) at constant volume, and 19.4 at constant pressure."]}, "run_times": {"this_calculation": ["The learned potential PET-OMat, relaxation (10 atoms): 11 s on 4 vCPUs (AMD EPYC).", "The learned potential PET-OMat, relaxation, and quasi-harmonic phonons in supercells (10-atom unit cell): 62 s on 4 vCPUs (AMD EPYC).", "Together these used 4.9 vCPU-minutes."]}}